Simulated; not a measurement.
{"formula": "SmCo9Si2", "space_group": "I4_1/amd", "property": "relaxed structure and formation energy", "method": {"name": "r²SCAN", "program": "our DFT code", "known_error": "On magnetic metals in our tests, it missed measured formation enthalpies by 0.08 eV per atom and volumes by 2% on average. Its competing phases and elements may have used any of our builds. Put on one zero, their energies agreed within 0.13 meV per atom in nine of ten, but about one magnetic run in fifty ended in another state."}, "notes": ["A learned potential took the relaxation's first steps, and DFT finished it. No distortion of lower symmetry was looked for, except any that an order of spins or orbitals brings, so the crystal may be unstable against one.", "The hull is built from a list of measured and predicted phases of these elements, in the same method. Most of those were relaxed by a learned potential and then loosely by DFT, which in a few left the potential's cell as it was.", "The states at the Fermi level are averaged over about 0.1 eV.", "A label such as Co1 counts that element's sites, in the structure's order.", "Our list of phases has no other structure of this formula, so none was compared.", "Sm is calculated as trivalent, with its 4f electrons held in the core, so their moment and levels are left out. Its PAW file is pslibrary's, regenerated with an added f projector that was set by agreement with VASP.", "Holding 4f in the core leaves false steps in formation energy from one lanthanide to the next. The energy above the hull mostly cancels these steps. r²SCAN puts the magnetic metals Cr, Fe and Co too low in energy beside many of their compounds, so one that has been made can seem unstable, most of all where that element is among its competing phases. In our tests, the formation energies of CoSb, Co₂P, Zr₂Co, HfCo₂, FeGe, FeSi and Cr₃Si lay about 0.1 to 0.2 eV per atom above measured ones, but those of Pt's alloys with Cr or Fe (CrPt₃, FePt, FePt₃ and Fe₃Pt) lay about as far below. A frozen 4f shell overstates the lanthanides' contraction.", "r²SCAN can give a metal moments that are too large, or that the real one lacks, and can choose the wrong order."], "values": {"formation_energy_eV_per_atom": -0.209, "energy_above_hull_meV_per_atom": 96, "band_gap_eV": 0.0, "states_at_fermi_level_per_eV_per_atom": 0.7, "unenhanced_sommerfeld_coefficient_mJ_per_K2_per_mol_of_atoms": 1.65, "density_g_per_cm3": 8.25, "volume_Å3_per_atom": 12.36, "magnetic_order_without_4f_moments": "ferromagnetic", "kind_of_order_is_decided_in_this_method": true, "net_moment_without_4f_moments_μB_per_formula_unit": 12.79, "dimensions_of_bonding": 3, "is_polar": false, "nearest_neighbours_Å": {"Co–Co": 2.33, "Co–Si": 2.35, "Sm–Co": 3.05}, "neighbours": {"Sm": "18 Co (8 at 3.05, 8 at 3.09 and 2 at 3.25 Å) and 4 Si at 3.41 Å", "Co1": "4 Si at 2.52 Å, 8 Co at 2.59 Å and 2 Sm at 3.25 Å", "Co2": "8 Co at 2.33 to 2.65 Å, 2 Si at 2.35 and 2.36 Å and 2 Sm at 3.05 and 3.09 Å", "Si": "10 Co (4 at 2.35, 4 at 2.36 and 2 at 2.52 Å) and 2 Sm at 3.41 Å"}, "shortest_distances_of_other_pairs_Å": {"Si–Si": 3.75}, "lowest_mixture_of_other_formulas": [{"formula": "Co", "share_of_atoms": 0.583}, {"formula": "SmCo2Si2", "space_group": "I4/mmm", "share_of_atoms": 0.417, "formation_energy_eV_per_atom": -0.73, "structure_is_from": "the Materials Project"}], "energy_above_that_mixture_meV_per_atom": 96}, "measured": ["Measured at an unlisted temperature: a = 9.752 Å and c = 6.304 Å (Garcia-Landa et al., Journal of Alloys and Compounds, 1998; COD 1008896). The relaxed volume is 1.1% smaller. In the measured cell, the relaxed fractional coordinates put every atom within 0.06 Å of its measured place. One Co atom's 2 nearest Sm in the measured crystal lie at a mean of 3.15 Å, and in the relaxed one the same atoms lie at a mean of 3.25 Å. Either the calculation or the measurement may be at fault, since published coordinates are often much less sure than the cell.", "Measured: volume 12.49 Å³/atom (diffraction)."], "structure": {"origin_choice": 2, "cell": {"a": 9.551, "c": 6.501}, "sites": [["Sm", "4a", 0, 0.75, 0.125], ["Co", "4b", 0, 0.25, 0.375], ["Co", "32i", 0.1222, 0.0417, 0.1922], ["Si", "8d", 0, 0, 0.5]], "relaxed_in": "r²SCAN", "before_relaxation": {"source": "a measured one from the Crystallography Open Database", "space_group": "I4_1/amd", "origin_choice": 2, "cell": {"a": 9.752, "c": 6.304}, "sites": [["Sm", "4a", 0, 0.75, 0.125], ["Co", "4b", 0, 0.25, 0.375], ["Co", "32i", 0.1229, 0.0441, 0.1835], ["Si", "8d", 0, 0, 0.5]]}}, "notes_on_the_results": {"notes": ["The formation energy is relative to rhombohedral Sm, ferromagnetic fcc Co (lower in r²SCAN than its usual form) and diamond Si.", "The relaxed crystal is itself among the listed phases, one from the Materials Project, and the Materials Project or the COD lists a sample in its space group."]}, "run_times": {"relaxation_and_ground_state": ["The learned potential PET-OMat, first guess at the structure, which DFT may not use (24 atoms): 14 s on 4 vCPUs (AMD EPYC).", "Our DFT code, r²SCAN single point, 2 runs (24 atoms): 23 s (32 k-points, spin-polarised) and 31 s (160 k-points, light settings) on 4 vCPUs.", "Our DFT code, r²SCAN single point, 14 runs (spin-polarised): from 11 s (24 atoms, 160 k-points, light settings) to 89 s (24 atoms, 320 k-points) on 16 vCPUs, summing to 9.8 min.", "Our DFT code, r²SCAN relaxation, 5 runs (24 atoms, 160 k-points, spin-polarised): from 43 s (2 steps) to 2.8 min (8 steps) on 16 vCPUs, summing to 8.9 min.", "Our DFT code, r²SCAN single point with band energies (24 atoms, 320 k-points, bands at 89 k-points, spin-polarised): 84 s on 16 vCPUs (Intel Xeon).", "Together these used 5.5 vCPU-hours."]}}